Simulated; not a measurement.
{"material": "amorphous SiO₂/largely crystalline HfO₂ with an oxide layer of 50% Al and 50% Y", "family": "dipole layers between amorphous silica and largely crystalline hafnia", "design": {"dopant": "Y", "codopant": "Al", "share": 50}, "added_cations_1e14_per_cm2": {"Al": 3.63, "Y": 3.63}, "method": "Learned potentials made this structure. NEP89 quenched the two films, and PET-MAD relaxed them, and then, with every mass set to 25 u, melted the middle of the stack at 5000 K, held it at 3200 K for 4.5 ps, cooled it to 1400 K in 9 ps and then to 100 K, and relaxed it. r²SCAN at 500 eV (PAW, Γ point, dipole correction) then relaxed it for up to 12 steps, towards 0.12 eV/Å. Atoms tagged 0 stayed where the potentials put them, and those tagged 2 moved as one body. The undoped stacks' and crystalline oxides' values were calculated beforehand in the DFT code, with the same PAW files. A threshold shift is the vacuum step of a blank, which is the same stack with a layer of HfO₂, less this stack's.", "check_against_measurements": "This method missed its check: for six elements, differences between mean shifts were 0.32 V off, where 0.25 was allowed and predicting no change gives 0.44. That supports a large change's direction, and not its size. The other quantities are unchecked. Measured with Al alone, in other stacks: +40 mV for each 10¹⁴/cm² (Suarez-Segovia et al., IEEE Electron Device Letters), and +0.12 V for 0.56 nm of its oxide (Zheng et al., IEEE Transactions on Electron Devices, 2022). Measured with Y alone, in other stacks: −0.14 V for 0.1 nm of its oxide, and −0.22 V for 0.7 nm (Zheng et al., IEEE Transactions on Electron Devices, 2022).", "limits": "There is no silicon channel, gate metal or fixed charge, and the layer was put at the interface by hand. The potentials have no explicit long-range electrostatics. PET-MAD's energies favour large dipoles more than r²SCAN's do, so it probably exaggerates differences between layers. The slab's free faces can set its gap. The melt's height is fixed by an assumed volume for each oxide, which the added thickness mostly repeats.", "note": "This is one small glass. Its step scatters from glass to glass by 0.6 to 1.2 V, depending on the layer, so only the mean of many is a prediction. A state's shares are as the DFT code divides it among the atoms, and another division would give other shares.", "zero_of_the_shifts": "The blank only adds HfO₂ to HfO₂, which should shift nothing, yet its vacuum step lies 0.26 ± 0.05 V from that of the stack with no layer, for an unknown cause. So the zero of these shifts is unsure by about that much, and those from the blank were mostly more negative than the measured ones. This layer's mean shift is negative from the blank and positive from the stack with no layer, so the calculation doesn't show which way it moves a threshold.", "threshold_shift_of_all_cells_V": {"mean": -0.181, "standard_error": 0.07, "cells": 128, "mean_from_the_stack_with_no_layer": 0.084}, "r2SCAN": {"vacuum_step_hafnia_less_silica_eV": -0.803, "slab_gap_eV": 4.52, "highest_filled_state_shares": {"O": 0.95, "Si": 0.0, "Hf": 0.04, "Y": 0.0, "Al": 0.0}, "lowest_empty_state_shares": {"O": 0.5, "Si": 0.03, "Hf": 0.24, "Y": 0.2, "Al": 0.02}, "threshold_shift_V": -0.805, "largest_force_left_eV_per_angstrom": 0.102, "dopants": {"Al": {"effective_coordination_number": 4.4, "oxygen_bond_angstrom": 1.811, "share_of_its_oxygens_on_Si": 0.41, "share_of_its_oxygens_on_Hf": 0.47}, "Y": {"effective_coordination_number": 4.5, "oxygen_bond_angstrom": 2.219, "share_of_its_oxygens_on_Si": 0.27, "share_of_its_oxygens_on_Hf": 0.6}}, "Si_O_Si_bridges": 42, "oxygens_on_one_Si": 11, "O_O_bonds": 0}, "structure_from_the_learned_potentials": {"cell_angstrom": [10.5, 10.5, 29.0], "elements": "O O O Si O Si O Si O O O Si Si O Si O Si O O Si O O O Si Si O O O Si Si O Si O Si O Si O Si O Si O O Si O Si O O O O Si O O O O O O O O O O Si O Si O Si O O O O O Si O Hf Hf O Hf O O O O O O Hf O Hf Hf O Hf O Hf O O O O O Hf Hf Hf O O Hf O Hf O O O O Hf Hf O O O Hf O O O Hf O O Hf O O O Hf O O O O O O Hf O Hf O O O Hf O O Hf O O Hf O O O Y O O O O O Y O O Al Y O Al Al Al O Y O", "tags": "11101001101000111110100100000011100101010110010010110101001111001000111022211212212212111122111211121212112121212212112221222121211121221212122111111111111111111111", "positions_angstrom": [[2.452, 5.973, 10.023], [7.261, 2.657, 13.716], [4.76, 0.288, 9.978], [3.048, 6.274, 8.564], [6.154, 9.736, 12.09], [3.704, 4.766, 6.099], [3.866, 1.414, 7.609], [5.834, 3.02, 12.97], [0.194, 5.892, 11.149], [5.513, 8.206, 5.484], [9.025, 5.922, 13.741], [8.765, 9.824, 6.417], [5.03, 0.634, 8.426], [2.208, 0.648, 5.66], [2.249, 9.495, 11.797], [3.682, 10.09, 12.291], [5.647, 7.236, 9.09], [8.513, 9.304, 11.186], [8.306, 1.418, 10.01], [8.962, 6.721, 6.608], [7.848, 8.256, 14.409], [8.94, 5.704, 7.888], [10.147, 10.12, 5.572], [5.572, 5.936, 15.797], [7.987, 1.631, 8.403], [7.657, 6.452, 5.637], [0.04, 3.918, 9.045], [5.44, 9.821, 7.534], [5.764, 9.775, 5.927], [8.961, 4.293, 8.684], [1.155, 10.142, 12.742], [4.97, 0.246, 11.587], [10.371, 0.054, 9.946], [3.611, 1.467, 6.009], [2.461, 5.691, 5.496], [7.066, 8.643, 11.358], [8.666, 0.412, 7.606], [10.106, 4.463, 10.674], [1.766, 6.825, 7.742], [0.948, 9.548, 9.289], [6.324, 6.992, 7.681], [8.498, 4.607, 10.196], [5.831, 5.739, 11.645], [6.371, 1.542, 8.476], [6.106, 6.777, 6.076], [7.011, 7.07, 12.15], [8.414, 3.063, 7.754], [5.112, 5.533, 5.673], [2.257, 9.87, 10.188], [1.471, 6.856, 6.134], [6.433, 8.374, 9.905], [0.572, 8.009, 9.682], [4.819, 0.511, 5.332], [1.814, 4.331, 16.274], [8.879, 8.308, 7.013], [5.765, 5.928, 10.051], [3.632, 4.993, 7.719], [3.628, 3.132, 5.686], [2.036, 7.854, 11.843], [9.228, 1.013, 12.395], [1.321, 6.954, 10.692], [5.341, 1.728, 12.116], [1.202, 9.896, 6.079], [1.726, 8.403, 5.599], [7.705, 6.77, 13.823], [1.096, 9.805, 7.683], [4.09, 7.516, 8.762], [7.354, 10.024, 5.6], [6.489, 5.866, 14.417], [6.324, 4.24, 11.974], [9.126, 0.324, 10.917], [10.402, 6.494, 5.866], [4.156, 9.352, 23.234], [9.412, 9.347, 23.246], [5.302, 0.598, 23.668], [3.004, 9.349, 19.525], [3.952, 6.449, 17.714], [0.376, 2.346, 21.849], [1.468, 0.986, 16.028], [5.628, 5.85, 21.849], [5.298, 4.101, 23.663], [1.756, 7.634, 19.939], [4.152, 5.848, 23.233], [8.158, 2.347, 21.663], [5.66, 0.55, 18.278], [1.493, 0.598, 22.131], [6.7, 5.831, 18.466], [0.379, 7.524, 17.977], [1.821, 4.088, 20.024], [8.376, 5.814, 19.556], [0.379, 9.348, 21.851], [8.153, 5.85, 21.662], [4.366, 4.142, 19.273], [1.653, 5.826, 18.231], [4.279, 7.608, 19.964], [1.488, 7.597, 22.127], [5.606, 7.635, 18.43], [3.253, 2.367, 19.545], [7.036, 7.672, 20.053], [2.862, 0.603, 23.607], [0.655, 0.74, 18.013], [0.055, 7.593, 23.661], [3.142, 5.914, 19.586], [5.298, 7.599, 23.664], [6.934, 9.269, 18.128], [1.739, 0.64, 19.87], [8.116, 0.599, 23.624], [7.739, 9.264, 16.154], [4.153, 2.348, 23.236], [9.57, 7.554, 19.686], [2.901, 5.845, 21.644], [9.26, 8.707, 17.42], [1.489, 4.096, 22.129], [2.907, 9.359, 21.646], [7.029, 0.64, 19.938], [5.633, 9.351, 21.854], [8.356, 2.334, 19.51], [6.937, 2.535, 18.018], [2.858, 4.1, 23.602], [9.41, 2.344, 23.246], [0.373, 5.846, 21.846], [9.65, 5.679, 17.865], [8.113, 7.599, 23.619], [6.744, 4.099, 22.145], [0.055, 4.095, 23.664], [9.565, 4.026, 19.823], [2.906, 2.346, 21.645], [9.685, 2.492, 17.691], [2.859, 7.6, 23.596], [7.037, 3.986, 20.02], [8.425, 9.222, 19.529], [3.972, 5.924, 15.228], [9.407, 5.845, 23.245], [6.531, 0.445, 16.298], [8.112, 4.098, 23.619], [8.162, 9.356, 21.663], [0.47, 4.123, 18.371], [0.059, 0.596, 23.666], [1.442, 9.35, 18.04], [6.748, 0.6, 22.148], [4.289, 0.644, 19.864], [5.632, 2.349, 21.855], [6.743, 7.6, 22.146], [6.084, 7.388, 16.395], [5.732, 4.508, 16.58], [4.299, 1.961, 17.674], [0.345, 5.077, 14.6], [2.027, 4.778, 13.5], [9.511, 0.469, 19.248], [4.422, 9.387, 18.046], [9.781, 2.77, 14.541], [1.145, 6.948, 16.067], [2.991, 2.539, 16.093], [1.793, 2.454, 18.105], [9.02, 0.227, 15.628], [5.982, 4.161, 18.389], [0.178, 0.622, 14.311], [4.59, 3.504, 13.907], [2.596, 5.997, 16.551], [8.935, 2.679, 12.981], [3.689, 5.088, 13.633], [10.047, 3.531, 11.957], [7.968, 2.15, 15.993], [4.486, 6.039, 12.406]]}, "structure_after_r2SCAN": {"cell_angstrom": [10.5, 10.5, 29.0], "elements": "O O O Si O Si O Si O O O Si Si O Si O Si O O Si O O O Si Si O O O Si Si O Si O Si O Si O Si O Si O O Si O Si O O O O Si O O O O O O O O O O Si O Si O Si O O O O O Si O Hf Hf O Hf O O O O O O Hf O Hf Hf O Hf O Hf O O O O O Hf Hf Hf O O Hf O Hf O O O O Hf Hf O O O Hf O O O Hf O O Hf O O O Hf O O O O O O Hf O Hf O O O Hf O O Hf O O Hf O O O Y O O O O O Y O O Al Y O Al Al Al O Y O", "tags": "11101001101000111110100100000011100101010110010010110101001111001000111022211212212212111122111211121212112121212212112221222121211121221212122111111111111111111111", "positions_angstrom": [[2.457, 5.938, 10.01], [7.33, 2.655, 13.632], [4.775, 0.256, 9.968], [3.048, 6.274, 8.564], [6.192, 9.658, 12.067], [3.704, 4.766, 6.099], [3.866, 1.414, 7.609], [5.9, 2.979, 12.885], [0.202, 5.882, 11.13], [5.513, 8.206, 5.484], [9.148, 5.833, 13.606], [8.765, 9.824, 6.417], [5.03, 0.634, 8.426], [2.208, 0.648, 5.66], [2.306, 9.446, 11.742], [3.719, 10.049, 12.277], [5.646, 7.229, 9.08], [8.553, 9.285, 11.117], [8.332, 1.412, 9.996], [8.962, 6.721, 6.608], [7.98, 8.181, 14.219], [8.94, 5.704, 7.888], [10.147, 10.12, 5.572], [5.722, 5.818, 15.637], [7.987, 1.631, 8.403], [7.657, 6.452, 5.637], [0.04, 3.918, 9.045], [5.44, 9.821, 7.534], [5.764, 9.775, 5.927], [8.961, 4.293, 8.684], [1.162, 10.095, 12.611], [5.018, 0.181, 11.568], [10.42, 0.062, 9.92], [3.611, 1.467, 6.009], [2.461, 5.691, 5.496], [7.123, 8.6, 11.309], [8.666, 0.412, 7.606], [10.138, 4.448, 10.651], [1.766, 6.825, 7.742], [0.974, 9.528, 9.28], [6.324, 6.992, 7.681], [8.519, 4.605, 10.203], [5.911, 5.689, 11.555], [6.371, 1.542, 8.476], [6.106, 6.777, 6.076], [7.117, 6.997, 12.031], [8.414, 3.063, 7.754], [5.112, 5.533, 5.673], [2.317, 9.814, 10.135], [1.471, 6.856, 6.134], [6.44, 8.366, 9.878], [0.591, 7.995, 9.689], [4.819, 0.511, 5.332], [2.009, 4.21, 16.08], [8.879, 8.308, 7.013], [5.808, 5.884, 9.968], [3.632, 4.993, 7.719], [3.628, 3.132, 5.686], [2.106, 7.81, 11.817], [9.257, 0.986, 12.354], [1.342, 6.928, 10.689], [5.41, 1.651, 12.096], [1.202, 9.896, 6.079], [1.726, 8.403, 5.599], [7.831, 6.684, 13.674], [1.096, 9.805, 7.683], [4.09, 7.516, 8.762], [7.354, 10.024, 5.6], [6.618, 5.765, 14.241], [6.354, 4.168, 11.846], [9.163, 0.309, 10.879], [10.402, 6.494, 5.866], [4.419, 9.225, 23.036], [9.676, 9.22, 23.048], [5.566, 0.472, 23.47], [3.223, 9.211, 19.328], [4.167, 6.302, 17.531], [0.639, 2.22, 21.652], [1.645, 0.896, 15.837], [5.891, 5.724, 21.651], [5.562, 3.974, 23.465], [1.991, 7.51, 19.737], [4.415, 5.721, 23.036], [8.422, 2.22, 21.465], [5.86, 0.414, 18.11], [1.757, 0.472, 21.934], [6.93, 5.701, 18.259], [0.592, 7.411, 17.789], [2.063, 3.956, 19.827], [8.607, 5.686, 19.356], [0.642, 9.222, 21.653], [8.417, 5.723, 21.464], [4.593, 4.003, 19.076], [1.857, 5.698, 18.056], [4.512, 7.465, 19.776], [1.752, 7.47, 21.93], [5.832, 7.505, 18.255], [3.465, 2.234, 19.342], [7.281, 7.536, 19.85], [3.126, 0.476, 23.409], [0.865, 0.618, 17.83], [0.319, 7.466, 23.463], [3.367, 5.772, 19.393], [5.561, 7.472, 23.467], [7.142, 9.155, 17.947], [1.977, 0.517, 19.661], [8.38, 0.472, 23.427], [7.909, 9.167, 15.98], [4.416, 2.221, 23.038], [9.811, 7.424, 19.49], [3.164, 5.718, 21.447], [9.449, 8.546, 17.213], [1.753, 3.97, 21.931], [3.17, 9.233, 21.448], [7.272, 0.514, 19.744], [5.897, 9.225, 21.656], [8.578, 2.207, 19.324], [7.11, 2.408, 17.857], [3.122, 3.973, 23.404], [9.674, 2.217, 23.048], [0.637, 5.719, 21.648], [9.858, 5.535, 17.659], [8.376, 7.472, 23.421], [7.007, 3.972, 21.947], [0.318, 3.969, 23.466], [9.798, 3.906, 19.653], [3.169, 2.22, 21.447], [9.87, 2.362, 17.539], [3.122, 7.474, 23.399], [7.274, 3.871, 19.818], [8.656, 9.09, 19.335], [4.125, 5.841, 15.078], [9.671, 5.718, 23.047], [6.688, 0.323, 16.113], [8.376, 3.971, 23.421], [8.426, 9.23, 21.466], [0.679, 3.989, 18.195], [0.323, 0.469, 23.468], [1.652, 9.229, 17.838], [7.011, 0.473, 21.951], [4.523, 0.52, 19.684], [5.896, 2.222, 21.657], [7.006, 7.473, 21.948], [6.259, 7.265, 16.216], [5.912, 4.378, 16.392], [4.475, 1.8, 17.474], [0.478, 5.036, 14.506], [2.098, 4.813, 13.302], [9.743, 0.324, 19.064], [4.631, 9.245, 17.862], [9.857, 2.738, 14.461], [1.34, 6.82, 15.892], [3.193, 2.417, 15.892], [1.992, 2.337, 17.908], [9.188, 0.142, 15.53], [6.198, 4.044, 18.204], [0.284, 0.618, 14.197], [4.631, 3.461, 13.785], [2.786, 5.868, 16.392], [9.0, 2.66, 12.913], [3.759, 5.059, 13.492], [10.13, 3.472, 11.892], [8.088, 2.06, 15.858], [4.578, 6.033, 12.309]]}, "run_times": ["melt and quench of 2 cells with the learned potential PET-MAD, 64 runs (164 atoms): 1,967 to 5,320 s each on 4 vCPUs (AMD EPYC, Intel Xeon).", "r²SCAN relaxation, 128 runs (164 atoms): 101 to 835 s each on 16 vCPUs (AMD EPYC, Intel Xeon).", "HSE06 single point, 4 runs (164 atoms): 487 to 615 s each on 16 vCPUs (AMD EPYC)."]}